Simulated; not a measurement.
{"kind": "the pinning of a ferroelectric domain wall by a point defect", "material": "Hf₀.₅Zr₀.₅O₂ (ordered, in planes that alternate along c)", "phase": "the polar orthorhombic phase (Pca2₁), with its long axis a, its polar and spacer layers of oxygen stacked along b, and its polar axis c. Its non-polar parent is taken as the cubic fluorite", "condition": "on its own relaxed lattice", "wall": "180° wall on (100), with the tetragonal pattern reversed and the polar layers in register", "domains": "B is A under the operation (a,b,−c) about a cation's site of the cubic fluorite. The tetragonal pattern is the oxygen columns' alternating shift along a.", "route": "As the wall moves, the threefold oxygens pass through the cations' plane, into the next tetrahedron along c.", "defect": "Al in place of Hf paired with a vacancy of O, with a charge of +1", "site": "at (0, 0, 0) and (0.25, −0.25, 0.25) of the non-polar parent's cell. The oxygen's site has 3 cation neighbours in A and 3 in B", "method": "Plane-wave PAW DFT at 0 K, with no applied field and no zero-point energy, in our DFT code, whose builds are named with the runs below. The main method is r²SCAN+rVV10, on whose forces the structures were relaxed. The periodic cell has 192 sites and two walls, and is 42 Å long. Its vectors are held at the clean cell's, midway through a step. The defect repeats every 7.1 Å along the wall, one to 51 Å², and every energy is for that area. A uniform background balances its charge, with no correction. Its images make a charged sheet, whose field can attract a wall that is more polarisable than a domain. One wall was put at 6 places, 2.6 Å apart. At each, the defect began on its own site, wherever the switching had carried that, and its diffusion wasn't searched. Deep in a domain the defect lies 12.3 Å or more from either wall. Each time DFT relaxed it, the learned potential PET-MAD then relaxed 11 shaken copies, and DFT tried the lowest other forms that it found, and those from the wall's other places, if any. PET-MAD also relaxed up to 27 starts each time with one nearby oxygen moved by about 1 Å. DFT tried up to three low forms from those, and any like forms from the other places, short of a hop, which lowered 2 of the 8 structures, by up to 0.09 eV. The cell's second wall has a slightly higher form than the first, and fell out of it in 2 of the relaxations. Each time it was put back and the cell relaxed again, so that its fall wouldn't count as the defect's. Switching carries one part of the defect along, and a wall that leaves it behind wasn't calculated. A wall's stated distance leaves out any slide or lean of under a fifth of a step. At its lowest place, the host's moves and any empty site count from a clean cell whose wall lies only about there, which can shift them by 0.1 Å or more. A climbing elastic band joins each place to the next. It began on the clean wall's path, and on another too where PET-MAD found a lower one from other orders of the moving rows. The values in r²SCAN, PBEsol, LDA and HSE06 are single points on the main method's structures, stretched to each one's own lattice, which tend to agree better than separate relaxations would. Our DFT code's energies are on a shifted 2×2×1 k-mesh, at a cutoff of 540 eV (510 in HSE06). Its search for lower electronic states was on for each of those points, which were closed shells, without spin.", "numerical_checks": "For 55 cases in AlN, GaN and ZnO, a cell of 1.5 or 2 times the area, with longer columns, changed 54 bindings by 0.012 eV on average (7% of their mean size, and 0.15 eV at most, though some under 0.04 eV rose by half or more), and one by 0.22 eV, or 46% (GaN's N vacancy with a charge of +3, which took another form in the wider cell). But the barrier through the defect, less the clean wall's, fell in 46 of the 47 that have one, on average by about 100% of its mean size, and in nine enough to change its sign. For three defects in PbTiO₃, at 2.25 times the area, those two changes were 27% and 87%. For six at HfO₂'s Pbca wall, at twice the area, they were 7% and 104%, and for a charged vacancy the second changed sign. At another of HfO₂'s (010) walls three bindings fell by 8 to 38%, most for a charged vacancy that had held the wall partway through a step. So barriers, and such bindings, hold only for the cell that is named. Other walls of fluorites, and the niobates, hadn't been compared so. In 16 cases VASP's bindings on the same structures differed by 4% on average. Three times as many shaken copies changed none of 15 defects in AlN, HfO₂ and PbTiO₃ by over 1 meV, but shakes can miss a lower form altogether. Only fluorites can have had such starts, and the method says if they did. ", "series": ["The 180° wall on (100), with the tetragonal pattern reversed and the polar layers in register, moving so that the threefold oxygens pass through the cations' plane, into the next tetrahedron along c, in Hf₀.₅Zr₀.₅O₂ (ordered, in planes that alternate along c), on its own relaxed lattice, with a defect at (0, 0, 0) and (0.25, −0.25, 0.25) of the non-polar parent's cell, in a supercell of 192 sites, changing the defect", "The 180° wall on (100), with the tetragonal pattern reversed and the polar layers in register, moving so that the threefold oxygens pass through the cations' plane, into the next tetrahedron along c, with Al in place of a cation paired with a vacancy of O, with a charge of +1, at (0, 0, 0) and (0.25, −0.25, 0.25) of the non-polar parent's cell, in a supercell of 192 sites, changing the crystal"], "lab_check": "No measured wall energy, barrier or binding energy was found for HfO₂ or ZrO₂, so these values are unchecked. Of the first twelve 180° walls calculated in Hf₀.₅Zr₀.₅O₂, the main method's lowest is the one that is locally Pbca, which is the one that has been imaged (PMC8814215). That is a weak test, since earlier calculations agree. A preprint's line scans find more La at two of HfO₂'s walls than in the domains (arXiv:2603.15041), and our mark, set beforehand, was that La paired with a vacancy binds by over 0.05 eV at more than half of the walls. It does so at four of the six that were calculated, one of them by only 0.07 eV, and the other two give no binding, since the vacancy hops. That too is weak, as it tests only a sign, and our rule for telling a hop was settled after those runs.", "doubts": ["Some of these results are doubtful; see the notes after them."], "frame": "The wall lies in the xy plane, with the domain A above it and B below, and a step moves it upwards, so that B grows. From the non-polar parent, A's cations are shifted against its anions towards +x, and B's towards −x, and at a 90° wall both towards +z as well. A row is a line of atoms along x.", "meanings": "The binding energy is how far the lowest of the wall's places lies below the defect deep in the domain that it prefers. It's about zero or negative for a defect that repels the wall. It's counted from the named site, and another may be far lower even in a domain. The highest climb is the largest rise from any place to a later one as the wall passes, where steps beyond those calculated are taken to have the clean barrier.", "binding_energy_eV": {"r²SCAN+rVV10": 1.029, "r²SCAN": 1.08, "PBEsol": 0.992, "LDA": 0.929, "HSE06": 1.161}, "energy_deep_in_B_less_that_deep_in_A_eV": {"r²SCAN+rVV10": -0.014, "r²SCAN": -0.012, "PBEsol": -0.012, "LDA": -0.013, "HSE06": -0.012}, "clean_wall's_barrier_eV": {"r²SCAN+rVV10": 0.112, "r²SCAN": 0.105, "PBEsol": 0.116, "LDA": 0.138, "HSE06": 0.106}, "highest_climb_to_pass_the_defect_upwards_and_downwards_eV": {"r²SCAN+rVV10": [1.218, 1.413], "r²SCAN": [1.244, 1.432], "PBEsol": [1.171, 1.346], "LDA": [1.159, 1.343], "HSE06": [1.321, 1.482]}, "agreement": "The methods agree on the sign of the defect's binding energy to the wall, and span 20% of the largest value. The methods agree on the sign of the highest climb to pass the defect, in the harder direction, less the clean wall's barrier, and span 12% of the largest value.", "as_the_wall_passes": {"states": ["defect deep in A", "wall 7.2 Å below the pair's middle", "top of band 1", "wall 4.5 Å below the pair's middle", "top of band 2", "wall 3.6 Å below the pair's middle", "top of band 3", "wall 0.7 Å above the pair's middle, in a changed form", "top of band 4", "wall 6.6 Å above the pair's middle", "defect deep in B"], "energies_eV": {"r²SCAN+rVV10": [0.0, 0.01, 0.096, 0.039, 0.09, 0.088, 0.37, -1.043, 0.175, 0.127, -0.014], "r²SCAN": [0.0, 0.011, 0.085, 0.035, 0.074, 0.067, 0.34, -1.092, 0.152, 0.103, -0.012], "PBEsol": [0.0, 0.008, 0.085, 0.031, 0.085, 0.08, 0.343, -1.004, 0.168, 0.123, -0.012], "LDA": [0.0, 0.009, 0.105, 0.037, 0.1, 0.097, 0.401, -0.942, 0.217, 0.146, -0.013], "HSE06": [0.0, 0.012, 0.082, 0.036, 0.082, 0.068, 0.309, -1.173, 0.148, 0.101, -0.012]}}, "in_r²SCAN+rVV10": {"clean_wall_energy_mJ_per_m2": 250, "single_domain": {"lattice_Å": {"a": 5.251, "b": 5.039, "c": 5.063}, "change_of_polarisation_as_the_wall_passes_by_Berry_phases_µC_per_cm2": 134.4}, "deep_in_A": {"Al in place of Hf": {"distances_to_the_nearest_counter_ions_Å": [1.81, 1.85, 1.88, 1.91, 2.13, 2.58, 2.99, 3.39], "Bader_charge": 2.59}, "a vacancy of O": {"distances_of_the_nearest_counter_ions_from_the_empty_site_Å": [2.15, 2.21, 2.35, 3.25]}, "from_the_first_part_to_the_second_Å": [0.76, -0.95, 2.02], "furthest_move_of_a_host_atom": "O, by 0.69 Å"}, "deep_in_B": {"Al in place of Hf": {"distances_to_the_nearest_counter_ions_Å": [1.81, 1.85, 1.88, 1.91, 2.13, 2.58, 2.99, 3.39], "Bader_charge": 2.59}, "a vacancy of O": {"distances_of_the_nearest_counter_ions_from_the_empty_site_Å": [2.15, 2.21, 2.35, 3.25]}, "from_the_first_part_to_the_second_Å": [-0.75, -0.95, 2.01], "furthest_move_of_a_host_atom": "O, by 0.69 Å"}, "at_the_lowest_of_the_wall's_places": {"Al in place of Hf": {"distances_to_the_nearest_counter_ions_Å": [1.83, 1.88, 1.89, 1.93, 2.1, 2.7, 2.99, 3.14], "Bader_charge": 2.59}, "a vacancy of O": {"distances_of_the_nearest_counter_ions_from_the_empty_site_Å": [1.87, 2.14, 2.44, 3.06]}, "from_the_first_part_to_the_second_Å": [0.27, -0.79, 1.97], "furthest_move_of_a_host_atom": "O, by 1.67 Å"}}, "from_the_last_filled_level_to_the_first_empty_one_on_the_k-mesh_deep_in_A_deep_in_B_and_at_the_lowest_place_eV": {"about": "The charged sheet bends the bands across this cell, which can narrow these by 1 eV or more, and in a squat cell its images can widen them. So they're neither the crystal's gap nor a lone defect's level.", "r²SCAN+rVV10": [3.32, 3.39, 3.94], "HSE06": [4.36, 4.44, 4.96], "with_the_walls_and_no_defect": {"r²SCAN+rVV10": 4.36, "HSE06": 5.48}}, "structure_in_r²SCAN+rVV10": {"about": "The atoms within 3.9 Å of the first-named part of the defect at the lowest of the wall's places, in Å from it.", "atoms": ["Al 0.000 0.000 0.000", "O -0.565 -1.613 -0.647", "O 1.265 0.872 -1.076", "O 0.891 -0.831 1.440", "O -1.083 1.070 1.192", "O -1.192 0.975 -1.426", "O 1.437 1.808 1.398", "O -2.870 -0.727 0.427", "O 1.927 -1.698 -1.801", "Zr -2.385 2.165 -0.260", "Hf 0.077 2.317 -2.466", "Zr 2.453 0.191 2.439", "O -0.691 3.364 -0.523", "O -0.637 -0.993 -3.336", "Zr -2.640 0.060 2.369", "Zr 2.618 2.416 -0.182", "Zr -2.444 -2.623 -0.182", "Hf 0.074 -2.647 -2.439", "Hf -0.032 2.431 2.667", "Hf 0.078 -2.539 2.621", "Zr 2.599 0.010 -2.746", "Zr -2.484 -0.024 -2.856", "O -1.735 -1.604 2.968", "O 1.336 -3.428 1.192"]}, "notes_on_the_results": {"doubts": ["In 1 of the 7 relaxed structures, which are marked below, a host atom lies over 1 Å from its place in the clean cell, so the defect has changed its form there. Any value that rests on them includes that change, which in so narrow a cell can take in a whole layer of oxygen. Such a layer can be half reversed, so the wall's stated distances are then only nominal, a lower form at one place may have been refused as another's, and one step's barrier isn't like for like with other defects'.", "At 1 of its places the flat wall was no minimum, and all or part of it moved with no barrier.", "Band 4 has a well on its way. Between its images the highest climbs, upwards and downwards, are 1.22 and 0.36 eV in r²SCAN+rVV10, while the other values count only its top and its ends."]}, "run_times": ["r²SCAN+rVV10 relaxation of the unit cell in our DFT code, with starts or steps proposed by the learned potential PET-MAD, and its Berry phases (12 atoms): 55 s on 8 vCPUs (AMD EPYC).", "r²SCAN+rVV10 relaxations and elastic bands of a clean wall in our DFT code, with starts or steps proposed by the learned potential PET-MAD and a rough term for long-range fields (96 atoms): 1,049 s on 16 vCPUs (AMD EPYC).", "r²SCAN+rVV10 single points in our DFT code, with a search for lower electronic states, 3 runs (96 to 192 atoms): 514 to 3,871 s each on 16 vCPUs (AMD EPYC, AMD EPYC 9755, Intel Xeon).", "r²SCAN+rVV10 relaxations and elastic bands of the clean wall in the defect's cell, in our DFT code, with starts or steps proposed by the learned potential PET-MAD (192 atoms): 2,527 s on 32 vCPUs (AMD EPYC).", "r²SCAN+rVV10 relaxations of the defect with the wall at one place, in our DFT code, with starts or steps proposed by the learned potential PET-MAD, 10 runs (191 atoms): 192 to 3,326 s each on 16 vCPUs (AMD EPYC, Intel Xeon).", "r²SCAN+rVV10 relaxations in our DFT code, where the defect's forms at the wall's places differed, from each other's, 2 runs (191 atoms): 2,564 to 2,607 s each on 16 vCPUs (AMD EPYC).", "a search by the learned potential PET-MAD for forms of the defect with one anion moved far, and r²SCAN+rVV10 relaxations in our DFT code of any low ones, 8 runs (191 atoms): 157 to 2,126 s each on 16 vCPUs (AMD EPYC, AMD EPYC 9755, Intel Xeon, Intel Xeon 6975P-C, Intel Xeon Platinum 8488C).", "r²SCAN+rVV10 elastic bands of one step of the wall, in our DFT code, with starts or steps proposed by the learned potential PET-MAD, 4 runs (191 atoms): 1,343 to 10,326 s each on 16 vCPUs (AMD EPYC, Intel Xeon).", "r²SCAN relaxation of the unit cell in our DFT code, with starts or steps proposed by the learned potential PET-MAD, and its Berry phases (12 atoms): 61 s on 8 vCPUs (AMD EPYC).", "r²SCAN single points in our DFT code, with a search for lower electronic states, 2 runs (191 to 192 atoms): 1,567 to 3,467 s each on 16 vCPUs (AMD EPYC, AMD EPYC 9755).", "PBEsol relaxation of the unit cell in our DFT code, with starts or steps proposed by the learned potential PET-MAD, and its Berry phases (12 atoms): 62 s on 8 vCPUs (AMD EPYC).", "PBEsol single points in our DFT code, with a search for lower electronic states, 2 runs (191 to 192 atoms): 370 to 863 s each on 16 vCPUs (AMD EPYC 9755, Intel Xeon).", "LDA relaxation of the unit cell in our DFT code, with starts or steps proposed by the learned potential PET-MAD, and its Berry phases (12 atoms): 55 s on 8 vCPUs (AMD EPYC).", "LDA single points in our DFT code, with a search for lower electronic states, 2 runs (191 to 192 atoms): 613 to 994 s each on 16 vCPUs (AMD EPYC 9755, Intel Xeon).", "HSE06 relaxation of the unit cell in our DFT code, with starts or steps proposed by the learned potential PET-MAD (12 atoms): 60 s on 8 vCPUs (AMD EPYC).", "HSE06 single points in our DFT code, with a search for lower electronic states (192 atoms): 3,895 s on 32 vCPUs (AMD EPYC).", "HSE06 single points in our DFT code, with a search for lower electronic states (191 atoms): 265 s on one H100."]}